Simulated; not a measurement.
{"formula": "La3CoAlS7", "space_group": "P6_3", "property": "magnetic ground state among collinear orders", "method": {"name": "r²SCAN", "program": "dft", "known_error": "On insulators without a U in our tests, it told rightly whether a magnet has a net moment or is an antiferromagnet in 124 of 135, missed measured ordered moments by 0.4 μB on average, and gave an order to 9 of 22 that really have none."}, "notes": ["The moments are spins alone, and a site's is that within a sphere whose radius is about 0.4 of its atom's shortest bond.", "A label such as S2 counts that element's sites, in the structure's order."], "caution": "Some of these results are doubtful; see the notes after them.", "structure": {"cell": {"a": 10.153, "c": 6.128}, "sites": [["La", "6c", 0.1438, 0.3742, 0], ["Co", "2a", 0, 0, 0.292], ["Al", "2b", "1/3", "2/3", 0.4225], ["S", "2b", "1/3", "2/3", 0.7845], ["S", "6c", 0.0892, 0.2271, 0.5614], ["S", "6c", 0.1003, 0.5791, 0.2786]], "relaxed_in": "r²SCAN", "starting_structure": "a calculated one from the Materials Project"}, "values": {"magnetic_order": "antiferromagnetic", "kind_of_order_is_decided_in_this_method": true, "net_moment_μB_per_formula_unit": 0.0, "site_moments_μB": {"Co": [2.43, -2.43], "S2": [0.09, -0.09, 0.02, -0.02]}, "list_of_orders": [{"order": "spins opposed in none of the Co–Co pairs at 3.08 Å and 2/3 at 10.13 Å", "energy_meV_per_magnetic_atom": -0.7}, {"order": "the ground state's order (spins opposed in half of the Co–Co pairs at 3.08 Å and none at 10.13 Å)", "energy_meV_per_magnetic_atom": -0.4}, {"order": "spins opposed in half of the Co–Co pairs at 3.08 Å and 2/3 at 10.13 Å", "energy_meV_per_magnetic_atom": -0.3}, {"order": "parallel spins", "energy_meV_per_magnetic_atom": 0}, {"order": "spins opposed in all of the Co–Co pairs at 3.08 Å and none at 10.13 Å", "energy_meV_per_magnetic_atom": 0.4}]}, "ground_state": {"method": "r²SCAN", "program": "dft", "energy_above_hull_meV_per_atom": 7}, "notes_on_the_results": {"notes": ["By their coarse meshes of k-points, the list's energies can be several meV off.", "Spins are opposed in half of the Co–Co pairs at 3.06 Å. The spins form (001) layers 3.1 Å apart, two up and two down.", "This is the lowest state found from seven collinear starts. The list's distances and energies, per Co, are from rougher runs with fewer k-points, on the structure relaxed from parallel spins. With the two compared states relaxed and with the full k-points, this state lies 5.1 meV per Co below parallel spins. The order that is lowest in the list ends 4.4 meV per Co above this one. The list leaves out further states, from +0.6 up.", "In its magnetic order, a distortion shifts atoms by up to 0.04 Å, which is averaged out in the structure that is given. Before that averaging, half of Co has 6 S (3 at 2.45 and 3 at 2.62 Å) and half has 6 S (3 at 2.47 and 3 at 2.58 Å).", "Without a U, the gap in r²SCAN of a compound with moments on an open d shell can be several times too narrow."]}}